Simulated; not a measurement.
{"formula": "BaAuGa2", "space_group": "R-3m", "property": "electric field gradients and quadrupole couplings", "method": {"name": "r²SCAN", "program": "dft", "known_error": "These runs use's own PAW data, which differ from the ground state's."}, "notes": ["The gradients are for atoms at rest. Vzz is the tensor's principal value of largest size. A coupling is the size of eQVzz/h, for the isotope's tabulated quadrupole moment Q (Stone, IAEA, INDC(NDS)-0833, 2021).", "Spin–orbit coupling is left out, which can move the gradients at and beside Au. In our tests it moved some heavy elements' by next to nothing, and Bi's in Bi₂Se₃ by over half."], "caution": "Some of these results are doubtful; see the notes after them.", "structure": {"cell": {"a": 4.412, "c": 18.17}, "sites": [["Ba", "3a", 0, 0, 0], ["Au", "3b", 0, 0, 0.5], ["Ga", "6c", 0, 0, 0.2072]], "relaxed_in": "r²SCAN", "starting_structure": "a calculated one from the Alexandria database"}, "values": {"sites": {"Ba": {"Vzz_1e21_V_per_m2": -2.98, "asymmetry": 0.0, "isotope": "137Ba", "quadrupole_coupling_size_MHz": 17.0, "highest_NQR_line_MHz": 8.51}, "Au": {"Vzz_1e21_V_per_m2": 20.2, "asymmetry": 0.0, "Vzz_axis": "along c", "isotope": "197Au", "quadrupole_coupling_size_MHz": 267, "highest_NQR_line_MHz": 134}, "Ga": {"Vzz_1e21_V_per_m2": 2.0, "asymmetry": 0.0, "isotope": "69Ga", "quadrupole_coupling_size_MHz": 8.29, "highest_NQR_line_MHz": 4.14}}}, "ground_state": {"method": "r²SCAN", "program": "dft", "energy_above_hull_meV_per_atom": 98, "magnetic_order": "none"}, "notes_on_the_results": {"notes": ["By Löwdin's projections in the DFT code, Au's d orbitals hold 9.55 electrons, and dxy + dx²−y² − (dxz + dyz)/2 − dz² is −0.11, with z along the axis of Vzz. These counts move charge from anions to cations, so they compare only between sites with like neighbours, and to about 0.03 electron. A positive imbalance makes Vzz more positive, but uneven p orbitals, which aren't counted, often outweigh it.", "The gradient at Au is less sure than the known error says. Those of linear gold(I) were 11 to 38% too small, and those of square-planar gold(III) up to 1.9 mm/s off, most of all where the measured one is near zero.", "At Ba and Ga, a coarser mesh of k-points may change the gradient by up to a quarter, or by 0.04 × 10²¹ V/m² where it is small."]}, "run_times": {"this_property": ["r²SCAN single point with electric field gradients (4 atoms, 10,976 k-points): 3.7 min on 4 vCPUs (Intel Xeon).", "r²SCAN single point with electric field gradients on a coarser k-mesh as a check (4 atoms, 5,324 k-points): 75 s on 4 vCPUs (Intel Xeon).", "r²SCAN single point (4 atoms, 2,560 k-points): 34 s on 4 vCPUs (Intel Xeon).", "Together these used 22 vCPU-minutes."]}}